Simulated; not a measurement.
{"formula": "TiNbGe", "space_group": "P-62m", "property": "relaxed structure and formation energy", "method": {"name": "r²SCAN", "program": "dft", "known_error": "On alloys and other crystals with few anions or none in our tests, it missed measured formation enthalpies by 0.05 eV per atom and volumes by 1.5% on average. Its competing phases and elements may have used any of our builds. Put on one zero, their energies agreed within 0.13 meV per atom in nine of ten, but about one magnetic run in fifty ended in another state."}, "notes": ["A learned potential took the relaxation's first steps, and DFT finished it. No distortion of lower symmetry was looked for, except any that an order of spins or orbitals brings, so the crystal may be unstable against one.", "The hull is built from a list of measured and predicted phases of these elements, in the same method. Most of those were relaxed by a learned potential and then loosely by DFT, which in a few left the potential's cell as it was.", "In our tests the cohesive energies of 22 transition metals missed by 0.4 eV per atom on average, and a compound carries its elements' errors in proportion.", "The states at the Fermi level are averaged over about 0.1 eV.", "A label such as Ge1 counts that element's sites, in the structure's order.", "The formation energy is relative to ω-Ti (lower in r²SCAN than its usual form), bcc Nb and diamond Ge.", "Our list of phases has no other structure of this formula, so none was compared."], "structure": {"cell": {"a": 6.889, "c": 3.603}, "sites": [["Ti", "3f", 0.2548, 0, 0], ["Nb", "3g", 0.5846, 0, 0.5], ["Ge", "1b", 0, 0, 0.5], ["Ge", "2c", "1/3", "2/3", 0]], "relaxed_in": "r²SCAN", "before_relaxation": {"source": "a calculated one from the Open Quantum Materials Database", "space_group": "P-62m", "cell": {"a": 6.921, "c": 3.602}, "sites": [["Ti", "3f", 0.2554, 0, 0], ["Nb", "3g", 0.5846, 0, 0.5], ["Ge", "1b", 0, 0, 0.5], ["Ge", "2c", "1/3", "2/3", 0]]}}, "values": {"formation_energy_eV_per_atom": -0.622, "energy_above_hull_meV_per_atom": 0, "cohesive_energy_eV_per_atom": 5.62, "band_gap_eV": 0.0, "states_at_fermi_level_per_eV_per_atom": 0.55, "unenhanced_sommerfeld_coefficient_mJ_per_K2_per_mol_of_atoms": 1.3, "density_g_per_cm3": 7.18, "volume_Å3_per_atom": 16.45, "magnetic_order": "none", "dimensions_of_bonding": 3, "is_polar": false, "nearest_neighbours_Å": {"Ti–Ge": 2.52, "Nb–Ge": 2.75}, "neighbours": {"Ti": "4 Ge (2 at 2.52 and 2 at 2.61 Å), 6 Nb (2 at 2.90 and 4 at 3.08 Å) and 2 Ti at 3.04 Å", "Nb": "5 Ge (4 at 2.75 and 1 at 2.86 Å) and 6 Ti (2 at 2.90 and 4 at 3.08 Å)", "Ge1": "6 Ti at 2.52 Å and 3 Nb at 2.86 Å", "Ge2": "3 Ti at 2.61 Å and 6 Nb at 2.75 Å"}, "shortest_distances_of_other_pairs_Å": {"Nb–Nb": 3.59, "Ge–Ge": 3.6}, "lowest_mixture_of_other_formulas": [{"formula": "Ti3Nb7Ge6", "space_group": "Cm", "share_of_atoms": 0.508, "formation_energy_eV_per_atom": -0.641, "structure_is_from": "our own calculations"}, {"formula": "Ti5Ge3", "space_group": "P6_3/mcm", "share_of_atoms": 0.381, "formation_energy_eV_per_atom": -0.75, "structure_is_from": "the Materials Project"}, {"formula": "Nb", "share_of_atoms": 0.111}], "energy_above_that_mixture_meV_per_atom": -11}, "notes_on_the_results": {"notes": ["The relaxed crystal is itself among the listed phases, one from OQMD.", "No lower state came from starting with parallel or opposed spins."]}, "run_times": {"relaxation_and_ground_state": ["The learned potential PET-MAD, first guess at the structure, which DFT may not use (9 atoms): 9 s on 4 vCPUs (AMD EPYC).", "r²SCAN single point, 9 runs: from 10 s (9 atoms, 250 k-points, light settings) to 33 s (18 atoms, 5×5×5 k-mesh, spin-polarised, light settings) on 4 vCPUs (AMD EPYC), summing to 2.8 min.", "r²SCAN single point, 3 runs (18 atoms, 180 k-points, spin-polarised, light settings): 24 to 25 s each on 16 vCPUs (AMD EPYC), summing to 73 s.", "r²SCAN relaxation (9 atoms, 396 k-points, 7 steps): 35 s on 4 vCPUs (AMD EPYC).", "r²SCAN single point with band energies (9 atoms, 396 k-points, bands at 148 k-points): 10 s on 16 vCPUs (AMD EPYC).", "Together these used 36 vCPU-minutes."]}}